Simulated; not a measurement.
{"formula": "Cs2Th(AsO4)2", "space_group": "I4_1/amd", "property": "spin–orbit splittings at the band edges", "method": {"name": "r²SCAN with spin–orbit coupling", "program": "dft", "known_error": "In our tests on 11 semiconductors with no atom heavier than tellurium, r²SCAN's split-off energies were typically 5% under the measured ones (in Carrier and Wei, arXiv:cond-mat/0403409), while its gaps are usually too narrow, and its spin splittings have had only one test against measurement (Sakano et al., arXiv:1205.3005)."}, "notes": ["The bands, and so the gap, were made self-consistent with spin–orbit coupling, with no atom moved.", "The crystal has an inversion, which with time reversal keeps every level twofold, so no band's spins are split.", "Coordinates of k are in the reciprocal axes of the conventional cell.", "The remaining notes are on the crystal's structure and ground state.", "The gap in r²SCAN is typically 20 to 30% too narrow, by our tests."], "structure": {"origin_choice": 2, "cell": {"a": 7.367, "c": 18.557}, "sites": [["Cs", "8c", 0, 0, 0], ["Th", "4b", 0, 0.25, 0.375], ["As", "8e", 0, 0.25, 0.1995], ["O", "16h", 0, 0.0663, 0.605], ["O", "16h", 0, 0.0729, 0.2573]], "relaxed_in": "r²SCAN", "starting_structure": "a measured one from the Crystallography Open Database"}, "values": {"r²SCAN_gap_without_the_coupling_eV": 4.36, "r²SCAN_gap_with_the_coupling_eV": 4.35, "valence_top_at": "zone-boundary point k = (0.5, 0, 0.5)", "conduction_bottom_at": "Γ", "valence_spin_splitting_meV": 0, "valence_spin_splitting_coefficient_α_eV_Å": 0, "conduction_spin_splitting_meV": 0, "conduction_spin_splitting_coefficient_α_eV_Å": 0}, "ground_state": {"method": "r²SCAN", "program": "dft", "energy_above_hull_meV_per_atom": 0, "magnetic_order": "none"}, "notes_on_the_results": {"notes": ["Without the coupling, neither edge is a threefold level that lies clear of the other bands, so no split-off energy is given."]}, "run_times": {"this_property": ["r²SCAN+SOC single point with band energies (26 atoms, 3×3×3 k-mesh, with a search for the band edges over many further k-points): 25 s on 16 vCPUs (AMD EPYC)."]}}